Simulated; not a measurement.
{"formula": "ScZrCS", "space_group": "P-3m1", "property": "orbital make-up of the electronic states", "method": {"name": "r²SCAN, with Löwdin's projections of the states", "program": "our DFT code", "known_error": "In our tests on 61 crystals, our DFT code and VASP agreed within 0.05 eV on a centre and 1 point on a share nine times in ten, but another choice of orbitals often changes a share by 10 to 60% of itself, and typically moves a centre by 0.1 eV, or by 0.3 for an early metal's d and 0.7 for a metal's p."}, "notes": ["Our DFT code projects the states on free atoms' orbitals, made orthogonal by Löwdin's method, and our own script averages over energy, so counts and shares are approximate.", "A shell's centre is the mean energy of the middle 80% of its filled states, over all its element's atoms, and its marks are the means around their 10% and 90% points. Its count includes its share of the bonds, so a formally empty shell has one too.", "Energies are from the Fermi level, and states are counted down to −17 eV. A shell may have gaps between its marks, so its centre is a mean and needn't be a level. Weight in a distant band can pull a mark far out, and the centre too.", "Densities of states are of both spins, and are converged to about 5%, except beside narrow peaks and in dips. Those at the Fermi level are averaged over about 0.1 eV, so beside a steep edge they take in its tail.", "The rest of the states lies in shells that aren't named, such as most elements' outer s, or in no orbital, as between the atoms. Most metals' empty p shells aren't projected on, so their neighbours' counts and shares take in part of that weight.", "The d shell of Sc is wide enough to take in part of the neighbours' states, so its weight in the filled states and at the Fermi level can be too high."], "values": {"filled_shells": {"Sc 3d": {"electrons_per_atom": 1.7, "centre_eV": -3.22, "lower_mark_eV": null, "upper_mark_eV": -1.1}, "Zr 4d": {"electrons_per_atom": 2.9, "centre_eV": null, "lower_mark_eV": null, "upper_mark_eV": -0.7}, "C 2p": {"electrons_per_atom": 3.4, "centre_eV": -2.81, "lower_mark_eV": -4.3, "upper_mark_eV": -1.7}, "S 3p": {"electrons_per_atom": 4.7, "centre_eV": -4.72, "lower_mark_eV": -6.2, "upper_mark_eV": -2.9}}, "states_at_the_fermi_level_per_eV_per_atom": 0.23, "mean_states_per_eV_per_atom_in_ranges_from_the_fermi_level": {"−1.5 to 0 eV": 0.17, "−0.3 to 0 eV": 0.2, "0 to 0.3 eV": 0.36, "0 to 1.5 eV": 0.32}, "shares_at_the_fermi_level_percent": {"Sc 3d": 55, "Zr 4d": 34, "S 3p": 3, "C 2p": 3, "the rest": 4}, "states_at_the_fermi_level_per_eV_per_atom_of_its_element": {"Sc 3d": 0.51, "Zr 4d": 0.32, "C 2p": 0.03, "S 3p": 0.03}}, "structure": {"cell": {"a": 3.44, "c": 12.059}, "sites": [["Sc", "2d", "1/3", "2/3", 0.1], ["Zr", "2d", "1/3", "2/3", 0.3984], ["C", "1a", 0, 0, 0], ["C", "1b", 0, 0, 0.5], ["S", "2d", "1/3", "2/3", 0.7502]], "relaxed_in": "r²SCAN", "starting_structure": "a calculated one from the Open Quantum Materials Database"}, "ground_state": {"method": "r²SCAN", "program": "our DFT code", "energy_above_hull_meV_per_atom": 30, "magnetic_order": "none"}, "notes_on_the_results": {"notes": ["Part of Zr 4d lies far down, among the s bands, which pull its lower mark down to −9.4 eV, and can pull its centre too, which comes out at −3.68 eV, so neither is given as a value.", "Part of Sc 3d lies far down, among the s bands, which pull its lower mark down to −9.0 eV, so that isn't given as a value.", "Within 1.5 eV of the Fermi level the density of states, per eV and atom and averaged over about 0.1 eV, is highest (0.51) at +0.30 eV. It stays above half of that from +0.08 to +0.58 eV. Within 1.5 eV of the Fermi level it is lowest (0.12) at −1.00 eV."]}, "run_times": {"this_property": ["Our DFT code, r²SCAN single point with density of states (8 atoms, 432 k-points, 2,904-point k-mesh for the density of states): 11 s on 16 vCPUs (AMD EPYC)."]}}